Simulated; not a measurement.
{"formula": "BaLa3Ru", "space_group": "Pmmm", "property": "electric field gradients and quadrupole couplings", "method": {"name": "r²SCAN", "program": "dft", "known_error": "In our tests on 74 crystals, 83 quadrupole couplings of various elements lay typically 10% from the measured ones, and within 25% four times in five, though small ones can be far off."}, "notes": ["The gradients are for atoms at rest. Vzz is the tensor's principal value of largest size. A coupling is the size of eQVzz/h, for the isotope's tabulated quadrupole moment Q (Stone, IAEA, INDC(NDS)-0833, 2021). A site's number counts its element's sites in the structure's order."], "caution": "Some of these results are doubtful; see the notes after them.", "structure": {"cell": {"a": 4.232, "b": 5.666, "c": 8.415}, "sites": [["Ba", "1a", 0, 0, 0], ["La", "1c", 0, 0, 0.5], ["La", "2t", 0.5, 0.5, 0.277], ["Ru", "1g", 0, 0.5, 0.5]], "relaxed_in": "r²SCAN", "starting_structure": "a calculated one from the Open Quantum Materials Database"}, "values": {"sites": {"Ba": {"Vzz_1e21_V_per_m2": 1.32, "asymmetry": 0.59, "isotope": "137Ba", "quadrupole_coupling_size_MHz": 7.52, "highest_NQR_line_MHz": 3.97}, "La1": {"Vzz_1e21_V_per_m2": -3.49, "asymmetry": 0.04, "Vzz_axis": "along b (towards a neighbouring Ru)", "isotope": "139La", "quadrupole_coupling_size_MHz": 17.4, "highest_NQR_line_MHz": 3.73}, "La2": {"Vzz_1e21_V_per_m2": -2.35, "asymmetry": 0.0, "Vzz_axis": "along a", "isotope": "139La", "quadrupole_coupling_size_MHz": 11.7, "highest_NQR_line_MHz": 2.5}, "Ru": {"Vzz_1e21_V_per_m2": 2.95, "asymmetry": 0.64, "isotope": "101Ru", "quadrupole_coupling_size_MHz": 32.8, "highest_NQR_line_MHz": 9.2}}}, "ground_state": {"method": "r²SCAN", "program": "dft", "energy_above_hull_meV_per_atom": 59, "magnetic_order": "none"}, "notes_on_the_results": {"notes": ["At Ba and Ru, a coarser mesh of k-points may change the gradient by up to a quarter, or by 0.04 × 10²¹ V/m² where it is small."]}, "run_times": {"this_property": ["r²SCAN single point with electric field gradients (5 atoms, 1,960 k-points): 17 s on 16 vCPUs (AMD EPYC).", "r²SCAN single point with electric field gradients (5 atoms, 972 k-points): 29 s on 4 vCPUs (AMD EPYC).", "Together these used 6.5 vCPU-minutes."]}}